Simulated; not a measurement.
{"formula": "C12H16CoN6O2S2", "space_group": "P-1", "property": "band gap and magnetic moments under pressure", "method": {"name": "r²SCAN+rVV10, from cells of slightly less and more volume with the shape and atoms relaxed, at 0 K", "program": "dft", "known_error": "In our tests of r²SCAN on nine mostly stiff crystals without moments, the gap's dE/d ln V was on average 1.0 eV from the measured one and its dE/dP 7 meV per GPa, though a soft crystal's error per GPa can be many times that, and those tests say nothing of a magnet's slopes."}, "notes": ["Its molecules, chains or layers are only weakly bound to one another, so the modulus, and any slope per GPa, is rough.", "The remaining notes are on the crystal's structure and ground state.", "Without a U, the gap in r²SCAN+rVV10 of a compound with moments on an open d shell can be several times too narrow.", "r²SCAN+rVV10 can choose the wrong magnetic order, or give one to a crystal that really has none."], "caution": "Some of these results are doubtful; see the notes after them.", "values": {"gap_slope_with_pressure_meV_per_GPa": 19.6, "gap_slope_with_log_volume_eV": -0.26, "least_direct_gap_slope_with_log_volume_eV": -0.12, "log_moment_slope_with_log_volume": -0.05, "hydrostatic_bulk_modulus_GPa": 13.3}, "structure": {"cell": {"a": 6.784, "b": 7.871, "c": 9.066, "alpha": 109.25, "beta": 111.58, "gamma": 98.94}, "sites": [["Co", "1a", 0, 0, 0], ["C", "2i", 0.1017, 0.309, 0.8837], ["C", "2i", 0.1167, 0.8031, 0.6885], ["C", "2i", 0.1918, 0.4889, 0.9004], ["C", "2i", 0.3128, 0.4071, 0.1769], ["C", "2i", 0.4089, 0.5869, 0.194], ["C", "2i", 0.4192, 0.2603, 0.6346], ["O", "2i", 0.3023, 0.9804, 0.1535], ["N", "2i", 0.0381, 0.8613, 0.783], ["N", "2i", 0.1597, 0.2698, 0.0236], ["N", "2i", 0.3431, 0.6269, 0.0541], ["H", "2i", -0.0206, 0.1964, 0.7589], ["H", "2i", 0.1398, 0.5222, 0.7877], ["H", "2i", 0.2868, 0.1821, 0.6507], ["H", "2i", 0.3407, 0.8643, 0.1074], ["H", "2i", 0.3579, 0.3741, 0.2896], ["H", "2i", 0.3453, 0.3176, 0.5409], ["H", "2i", 0.4426, 0.0816, 0.2404], ["H", "2i", 0.4937, 0.158, 0.5799], ["S", "2i", 0.2234, 0.7206, 0.5567]], "relaxed_in": "r²SCAN+rVV10", "starting_structure": "a measured one from the Crystallography Open Database"}, "ground_state": {"method": "r²SCAN+rVV10", "program": "dft", "energy_above_hull_meV_per_atom": 208, "band_gap_eV": 1.51, "magnetic_order": "ferromagnetic", "kind_of_order_is_decided_in_this_method": false}, "notes_on_the_results": {"notes": ["With 2% less and more volume (steps of 0.02 in ln V), and the shape and atoms relaxed, in the same magnetic order, the pressure changes by +0.28 and −0.25 GPa, which is a bulk modulus of 13.3 GPa. Each 1% of volume changes a by 0.32%, b by 0.25% and c by 0.52%, and the angles too.", "The r²SCAN+rVV10 gap changes by +6 meV when squeezed and by −5 meV when stretched, so dE/d ln V is −0.26 eV and dE/dP is 19.6 meV per GPa.", "The least direct gap changes by +2 meV when squeezed and by −3 meV when stretched, so its dE/d ln V is −0.12 eV and its dE/dP is 9.0 meV per GPa.", "The integral of the spin density's size, which is 0.08 μB per atom, changes by +0.10% when squeezed and by −0.11% when stretched, so d ln m/d ln V is −0.05. The net moment doesn't change.", "A slope of under 1 eV in the volume is within the method's error, so even its sign is unsure.", "The remaining notes are on the crystal's structure and ground state.", "Its volume ends 7% smaller than in the measured structure from which it began. The calculation leaves out thermal and zero-point expansion.", "The magnetic order is undecided, since the lowest states are too close to rank with confidence.", "With one of its ions in another spin state, the crystal lies lower than in the state to which the values belong."]}, "run_times": {"this_property": ["r²SCAN+rVV10 relaxation in a fixed cell, 11 runs (39 atoms, 96 k-points, spin-polarised): from 53 s (4 steps) to 5.4 min (12 steps) on 16 vCPUs, summing to 31 min.", "r²SCAN+rVV10 single point with band energies, 3 runs (39 atoms, 96 k-points, spin-polarised): from 40 s (bands at 54 k-points) to 91 s (bands at 53 k-points) on 16 vCPUs, summing to 3.5 min.", "Together these used 9.3 vCPU-hours."]}}